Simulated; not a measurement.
{"formula": "LaS", "space_group": "Fm-3m", "property": "relaxed structure and ground state", "method": {"name": "PBEsol", "program": "VASP 6.6.1", "in_general": "The crystal is relaxed with density functional theory in VASP, a plane-wave PAW code, using PBEsol, a GGA functional, with spin. DFT starts from a learned potential's guess (PET-MAD or PET-OMat) where that lies near the starting structure, and from the starting structure too where the guess goes far. A few collinear magnetic orders are tried wherever a moment survives, and the relaxation keeps the starting symmetry unless such an order lowers it. All this is at 0 K, for perfectly ordered crystals, without zero-point energy, spin–orbit coupling, a Hubbard U or long-range dispersion forces. VASP gives the energies, forces and stresses, and our own optimiser moves the atoms and the cell, with the stress corrected for the finite cutoff."}, "values": {"volume_Å3_per_atom": 24.45, "density_g_per_cm3": 5.81, "formation_energy_eV_per_atom": -2.239, "band_gap_eV": 0.0, "magnetic_order": "none"}, "structure": {"cell": {"a": 5.804}, "sites": [["La", "4a", 0, 0, 0], ["S", "4b", 0.5, 0.5, 0.5]], "relaxed_in": "PBEsol", "starting_structure": "a measured one from the Crystallography Open Database", "before_relaxation": {"space_group": "Fm-3m", "cell": {"a": 5.854}, "sites": [["La", "4a", 0, 0, 0], ["S", "4b", 0.5, 0.5, 0.5]]}}, "measured": ["Measured at an unlisted temperature: a = 5.854 Å (High Temperature Science 2, 398, 1970; COD 1539531). The relaxed volume is 2.5% smaller."], "notes_on_the_results": {"notes": ["Relaxed LaS: space group Fm-3m, 2 atoms in the primitive cell, 24.45 Å³ per atom, 5.81 g/cm³", "Neighbours: La has 6 S at 2.90 Å [LaS₆ octahedron]. S has 6 La at 2.90 Å.", "Formation energy: −2.239 eV per atom, from double hcp La (space group P6_3/mmc) and orthorhombic S₈ (space group Fddd).", "Magnetism: no moments. No lower state came from starting with parallel spins. The first, coarse run had moments, which died in the relaxation.", "Band gap (PBEsol): none, so it is a metal. The density of states at the Fermi level, averaged over about 0.1 eV, is 0.58 per eV per atom."]}, "run_times": {"this_calculation": ["VASP, PBEsol single point, 3 runs (2 atoms, light settings): from 7 s (9×9×9 k-mesh) to 12 s (9×9×9 k-mesh, spin-polarised) on 16 vCPUs, summing to 27 s.", "The learned potential PET-OMat, finite-difference Hessian to precondition DFT's relaxation, 3 runs (2 atoms): 8 to 9 s each on 4 vCPUs (AMD EPYC), summing to 26 s.", "VASP, PBEsol relaxation, 3 runs (2 atoms): from 31 s (13×13×13 k-mesh, 3 steps) to 40 s (1,024 k-points, spin-polarised, 4 steps) on 16 vCPUs, summing to 1.8 min.", "VASP, PBEsol single point with band energies (2 atoms, 1,024 k-points, bands at 96 k-points): 13 s on 16 vCPUs (AMD EPYC).", "Together these used 41 vCPU-minutes."]}}